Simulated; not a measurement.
{"formula": "Cu2SbTe2", "space_group": "P6_3/mmc", "property": "Mössbauer parameters", "of": {"nucleus": "121Sb"}, "method": {"name": "r²SCAN+rVV10", "program": "dft", "known_error": "In our tests its isomer shifts missed 16 measured ones by 0.5 mm/s on average, and its quadrupole couplings missed 83 measured ones of various elements, three of them Sb's, by 10% in the median."}, "notes": ["The parameters are for atoms at rest. Velocities are for the γ ray of 37.13 keV. The coupling is eQVzz, for the ground level's tabulated quadrupole moment Q of −543 mb (Stone, IAEA, INDC(NDS)-0833, 2021).", "The isomer shift is against InSb, from the density at the nucleus by a straight line that is fitted to the measured shifts of 16 sites. In our tests that line put InSb itself at +0.47 mm/s, and not at zero. How well it ranks similar crystals hasn't been tested.", "Spin–orbit coupling is left out, which can move the gradients at and beside Sb and Te. In our tests it moved some heavy elements' by next to nothing, and Bi's in Bi₂Se₃ by over half."], "values": {"sites": {"Sb": {"isomer_shift_mm_per_s": -3.64, "quadrupole_coupling_mm_per_s": -8.37, "Vzz_1e21_V_per_m2": 19.1, "asymmetry": 0, "Vzz_axis": "along c"}}}, "structure": {"cell": {"a": 4.099, "c": 15.524}, "sites": [["Cu", "4e", 0, 0, 0.1631], ["Sb", "2c", "1/3", "2/3", 0.25], ["Te", "4f", "1/3", "2/3", 0.5891]], "relaxed_in": "r²SCAN+rVV10", "starting_structure": "a calculated one from the Alexandria database"}, "ground_state": {"method": "r²SCAN+rVV10", "program": "dft", "energy_above_hull_meV_per_atom": 34, "magnetic_order": "none"}, "notes_on_the_results": {"notes": ["By Löwdin's projections, Sb's valence shell holds 1.87 s and 3.26 p electrons, of which the p orbital along the axis of Vzz holds 0.95 electrons, and the two across it 1.16 each on average. These counts move charge from anions to cations, so they compare only between sites with like neighbours, and to about 0.03 electron. In our tests such counts followed large changes of a gradient, but not always those of about 10%. In a few test crystals an s electron was worth about −19 mm/s of shift, and a p electron +1."]}, "run_times": {"this_property": ["r²SCAN+rVV10 single point with electric field gradients, 2 runs (10 atoms): 14 s (1,024 k-points) and 18 s (2,400 k-points) on 16 vCPUs (AMD EPYC).", "r²SCAN+rVV10 single point (10 atoms, 576 k-points): 46 s on 4 vCPUs (AMD EPYC).", "Together these used 12 vCPU-minutes."]}}